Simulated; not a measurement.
{"formula": "Co2FeGeO6", "space_group": "R3", "property": "magnetic ground state among collinear orders", "method": {"name": "r²SCAN+U (U = 2.3 eV on Co and 2.5 eV on Fe)", "program": "dft", "known_error": "On oxides and halides with a U in our tests, it told rightly whether a magnet has a net moment or is an antiferromagnet in 158 of 184, missed measured ordered moments by 0.3 μB on average, and gave an order to 10 of 11 that really have none. Its competing phases and elements may have used any of our builds. Put on one zero, their energies agreed within 0.13 meV per atom in nine of ten, but about one magnetic run in fifty ended in another state."}, "notes": ["The moments are spins alone, and a site's is that within a sphere whose radius is about 0.4 of its atom's shortest bond.", "A label such as Co1 counts that element's sites, in the structure's order.", "In our tests on oxides, the gap in r²SCAN with a U missed measured ones by 0.5 eV on average, and was about as often too wide as too narrow."], "caution": "Some of these results are doubtful; see the notes after them.", "structure": {"cell": {"a": 4.945, "c": 13.596}, "sites": [["Co", "3a", 0, 0, 0], ["Co", "3a", 0, 0, 0.4787], ["Fe", "3a", 0, 0, 0.2016], ["Ge", "3a", 0, 0, 0.6863], ["O", "9b", 0.0085, 0.6972, 0.5975], ["O", "9b", 0.0465, 0.3499, 0.7534]], "relaxed_in": "r²SCAN+U (U = 2.3 eV on Co and 2.5 eV on Fe)", "starting_structure": "a calculated one from the Alexandria database"}, "values": {"magnetic_order": "antiferromagnetic", "kind_of_order_is_decided_in_this_method": true, "net_moment_μB_per_formula_unit": 0.0, "site_moments_μB": {"Co1": [0.05, -0.05], "Co2": [2.57, -2.57], "Fe": [3.92, -3.92], "O1": [0.14, -0.14], "O2": [0.09, -0.09]}, "list_of_orders": [{"order": "the ground state's order (spins opposed in none of the Co2–Fe pairs at 2.95 Å and all at 3.76 Å)", "energy_meV_per_magnetic_atom": -16.4}, {"order": "spins opposed in all of the Co2–Fe pairs at 2.95 Å and all at 3.76 Å", "energy_meV_per_magnetic_atom": -0.3}, {"order": "parallel spins", "energy_meV_per_magnetic_atom": 0}, {"order": "spins opposed in 1/3 of the Co2–Fe pairs at 2.95 Å and none at 3.76 Å", "energy_meV_per_magnetic_atom": 0.0}]}, "ground_state": {"method": "r²SCAN+U", "program": "dft", "energy_above_hull_meV_per_atom": 41}, "notes_on_the_results": {"notes": ["By their coarse meshes of k-points, the list's energies can be several meV off.", "Spins are parallel out to 2.96 Å, and opposed in all of the Co2–Fe pairs at 3.77 Å and in none of the Co2–Co2 pairs at 4.94 Å.", "This is the lowest state found from 14 collinear starts. The list's distances and energies, per magnetic atom, are from rougher runs with fewer k-points, on the structure relaxed from parallel spins. With the two compared states relaxed and with the full k-points, this state lies 16.8 meV per magnetic atom below parallel spins. The list leaves out further states, from +0.7 up. The atoms that count as magnetic here are half of the Co and all of the Fe.", "The electrons with a U may settle in several states, and this is the lowest that a search found in this cell. A run that starts from free atoms' orbitals, with high parallel spins, ends instead in a metal. That lies 100 meV per atom above the lowest state that a search of the orbitals finds, with both on a starting guess that a learned potential had relaxed and DFT hadn't."]}}